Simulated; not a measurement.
{"series": "Sc through openings in monolayer 1H-WSe₂", "what_changes": "the opening", "about": "These values are gathered from the members' own records, and the series may have further members that aren't given here. A pair of members is compared in the methods that have both. The methods disagree on it if two put it in opposite orders, each by more than any stated margin, and it's otherwise too close to tell if one is within that margin. Signs are counted likewise. A percentage is null where the mean size is within the margin. Agreement between methods doesn't show that they're right.", "quantities": [{"quantity": "the barrier for one neutral atom to pass through, from where it lands on the upper face (0 where it falls into the opening; a low one can hide a deep trap, as it leaves out the energy to get away), in eV", "methods_and_checks": ["Plane-wave PAW DFT in our DFT code, on a neutral, free-standing sheet. r²SCAN+rVV10 (in TaS₂ and NbS₂, rev-vdW-DF2) relaxed the minima and paths, which the learned potential PET-MAD-S 1.6 proposed, and the other functionals are single points at its structures. The barriers are unchecked, as we found no measured one for a metal's passage through a known opening. Against related measurements, mostly on supported sheets or bulk crystals, r²SCAN+rVV10 missed two of our marks. Taking a top under the free atom's energy plus 0.3 eV as passable, it gave 4 of 5 reported outcomes (3 of them inferred with DFT's help), but not the only one that was blocked, Au at bilayer silica. For K on graphene it gave a binding 46% (0.46 eV) stronger, and a height just over 7% lower, than those on graphite, against marks of 25% and 7%. It met our marks on 6 bond lengths in graphene's holes (1.2% off on average; 4 are EXAFS fits of N-doped carbon powders) and on adatoms' sites and magnetism (5 of 6 right, but not Co's site). The search can miss a lower path or minimum. A second one, with other random starts and twice the effort, moved 5 of 58 random cases' barriers by over 0.1 eV: one down by 0.4 eV (53%), and four up by 8 to 14%. Another learned potential led DFT to a barrier over 0.1 eV lower in 2 of 27 (by 4 to 5%), and to such a deeper minimum in 1 of 28 (by 7% of its binding). Cells about twice as large moved 10 barriers by 0.05 eV on average (1.5% of their mean, but 45% of the smallest), and their binding energies by up to 7%, though the cases that depend most on the k-mesh weren't among them. In 4 cases VASP, on the same structures, differed by up to 0.02 eV in the barrier (at most 8%) and up to 0.13 eV in the binding energy (29% of that one)."], "members": [{"member": "O in place of one Se of the upper face", "r²SCAN+rVV10": 2.98, "HSE06+rVV10": 2.9, "rev-vdW-DF2": 3.08, "RPBE": 3.13}, {"member": "no defect", "note": "In r²SCAN+rVV10 the cell's moment is 3 μB at the upper landing and 1 at the top, so the barrier assumes that the spin changes freely on the way.", "r²SCAN+rVV10": 1.58, "HSE06+rVV10": 1.42, "rev-vdW-DF2": 1.62, "RPBE": 1.77}, {"member": "one Se vacancy in the upper face", "r²SCAN+rVV10": 4.34, "HSE06+rVV10": 4.25, "rev-vdW-DF2": 4.28, "RPBE": 4.46}, {"member": "one W vacancy", "note": "A trap lies on the path, out of which the atom has to climb about 4.7 eV in r²SCAN+rVV10, more than the barrier from above. On the way from below the atom meets a trap, out of which it has to climb about 4.7 eV in r²SCAN+rVV10, more than the barrier from that side. A negative barrier means that those single points put the top's structure under the landing's, so that they show no barrier at that structure. In r²SCAN+rVV10 the opening holds the atom 8.8 eV more tightly than the perfect sheet does, so getting away costs more than passing.", "r²SCAN+rVV10": 0.01, "HSE06+rVV10": -0.06, "rev-vdW-DF2": 0.03, "RPBE": 0.02}, {"member": "two Se vacancies, one in each face and as close as they can be", "r²SCAN+rVV10": 2.7, "HSE06+rVV10": 2.43, "rev-vdW-DF2": 2.89, "RPBE": 3.07}, {"member": "two neighbouring Se vacancies in the upper face", "r²SCAN+rVV10": 3.41, "HSE06+rVV10": 3.49, "rev-vdW-DF2": 3.27, "RPBE": 3.57}, {"member": "a vacancy of one W and three of its Se neighbours (cut from the upper face)", "note": "In r²SCAN+rVV10 the opening holds the atom 4.8 eV more tightly than the perfect sheet does, so getting away costs more than passing.", "r²SCAN+rVV10": 0.42, "HSE06+rVV10": 0.35, "rev-vdW-DF2": 0.48, "RPBE": 0.44}, {"member": "two neighbouring empty Se columns", "note": "In r²SCAN+rVV10 the opening holds the atom 3.8 eV more tightly than the perfect sheet does, so getting away costs more than passing.", "r²SCAN+rVV10": 1.02, "HSE06+rVV10": 0.99, "rev-vdW-DF2": 1.13, "RPBE": 1.27}, {"member": "a vacancy of one W and all its six Se neighbours", "note": "A negative barrier means that those single points put the top's structure under the landing's, so that they show no barrier at that structure. In r²SCAN+rVV10 the opening holds the atom 5.5 eV more tightly than the perfect sheet does, so getting away costs more than passing. ", "r²SCAN+rVV10": 0.02, "HSE06+rVV10": 0.0, "rev-vdW-DF2": -0.02, "RPBE": -0.03}], "agreement": {"margin": 0.1, "all methods": {"on_each_member's_sign": {"agree": 7, "disagree": 0, "too_close_to_tell": 2}, "on_each_pair's_order": {"agree": 34, "disagree": 0, "too_close_to_tell": 2}}, "HSE06+rVV10 against r²SCAN+rVV10": {"on_each_member's_sign": {"agree": 7, "disagree": 0, "too_close_to_tell": 2}, "on_each_pair's_order": {"agree": 35, "disagree": 0, "too_close_to_tell": 1}, "mean_difference": -0.0789, "mean_absolute_difference_as_percent_of_the_mean_size": 5.3, "mean_absolute_difference_in_changes_between_members_as_percent_of_their_mean_size": 5.7}, "rev-vdW-DF2 against r²SCAN+rVV10": {"on_each_member's_sign": {"agree": 7, "disagree": 0, "too_close_to_tell": 2}, "on_each_pair's_order": {"agree": 35, "disagree": 0, "too_close_to_tell": 1}, "mean_difference": 0.0311, "mean_absolute_difference_as_percent_of_the_mean_size": 4.6, "mean_absolute_difference_in_changes_between_members_as_percent_of_their_mean_size": 6.3}, "RPBE against r²SCAN+rVV10": {"on_each_member's_sign": {"agree": 7, "disagree": 0, "too_close_to_tell": 2}, "on_each_pair's_order": {"agree": 34, "disagree": 0, "too_close_to_tell": 2}, "mean_difference": 0.136, "mean_absolute_difference_as_percent_of_the_mean_size": 8.0, "mean_absolute_difference_in_changes_between_members_as_percent_of_their_mean_size": 8.1}}}, {"quantity": "the atom's binding energy in the deepest minimum that was found at the opening with the sheet's atoms in their places, from the free atom (positive where it binds), in eV", "methods_and_checks": ["Plane-wave PAW DFT in our DFT code, on a neutral, free-standing sheet. r²SCAN+rVV10 (in TaS₂ and NbS₂, rev-vdW-DF2) relaxed the minima and paths, which the learned potential PET-MAD-S 1.6 proposed, and the other functionals are single points at its structures. The barriers are unchecked, as we found no measured one for a metal's passage through a known opening. Against related measurements, mostly on supported sheets or bulk crystals, r²SCAN+rVV10 missed two of our marks. Taking a top under the free atom's energy plus 0.3 eV as passable, it gave 4 of 5 reported outcomes (3 of them inferred with DFT's help), but not the only one that was blocked, Au at bilayer silica. For K on graphene it gave a binding 46% (0.46 eV) stronger, and a height just over 7% lower, than those on graphite, against marks of 25% and 7%. It met our marks on 6 bond lengths in graphene's holes (1.2% off on average; 4 are EXAFS fits of N-doped carbon powders) and on adatoms' sites and magnetism (5 of 6 right, but not Co's site). The search can miss a lower path or minimum. A second one, with other random starts and twice the effort, moved 5 of 58 random cases' barriers by over 0.1 eV: one down by 0.4 eV (53%), and four up by 8 to 14%. Another learned potential led DFT to a barrier over 0.1 eV lower in 2 of 27 (by 4 to 5%), and to such a deeper minimum in 1 of 28 (by 7% of its binding). Cells about twice as large moved 10 barriers by 0.05 eV on average (1.5% of their mean, but 45% of the smallest), and their binding energies by up to 7%, though the cases that depend most on the k-mesh weren't among them. In 4 cases VASP, on the same structures, differed by up to 0.02 eV in the barrier (at most 8%) and up to 0.13 eV in the binding energy (29% of that one)."], "members": [{"member": "O in place of one Se of the upper face", "r²SCAN+rVV10": 3.06, "HSE06+rVV10": 2.93, "rev-vdW-DF2": 2.99, "RPBE": 2.19}, {"member": "no defect", "r²SCAN+rVV10": 1.58, "HSE06+rVV10": 1.18, "rev-vdW-DF2": 1.49, "RPBE": 0.91}, {"member": "one Se vacancy in the upper face", "r²SCAN+rVV10": 4.89, "HSE06+rVV10": 4.77, "rev-vdW-DF2": 4.67, "RPBE": 3.97}, {"member": "one W vacancy", "r²SCAN+rVV10": 10.37, "HSE06+rVV10": 10.64, "rev-vdW-DF2": 9.71, "RPBE": 8.96}, {"member": "two Se vacancies, one in each face and as close as they can be", "r²SCAN+rVV10": 4.28, "HSE06+rVV10": 4.15, "rev-vdW-DF2": 4.07, "RPBE": 3.4}, {"member": "two neighbouring Se vacancies in the upper face", "r²SCAN+rVV10": 4.95, "HSE06+rVV10": 4.82, "rev-vdW-DF2": 4.74, "RPBE": 4.07}, {"member": "a vacancy of one W and three of its Se neighbours (cut from the upper face)", "r²SCAN+rVV10": 6.37, "HSE06+rVV10": 6.22, "rev-vdW-DF2": 6.21, "RPBE": 5.63}, {"member": "two neighbouring empty Se columns", "note": "In its deepest minimum the guest has opened a bond of the sheet, and pushed one Se 1.6 Å from its site. That minimum still counts, as each atom keeps at least half of its bonds.", "r²SCAN+rVV10": 5.39, "HSE06+rVV10": 5.19, "rev-vdW-DF2": 4.98, "RPBE": 4.22}, {"member": "a vacancy of one W and all its six Se neighbours", "r²SCAN+rVV10": 7.1, "HSE06+rVV10": 6.87, "rev-vdW-DF2": 6.96, "RPBE": 6.5}], "agreement": {"margin": 0.1, "all methods": {"on_each_member's_sign": {"agree": 9, "disagree": 0}, "on_each_pair's_order": {"agree": 35, "disagree": 0, "too_close_to_tell": 1}}, "HSE06+rVV10 against r²SCAN+rVV10": {"on_each_member's_sign": {"agree": 9, "disagree": 0}, "on_each_pair's_order": {"agree": 35, "disagree": 0, "too_close_to_tell": 1}, "mean_difference": -0.136, "mean_absolute_difference_as_percent_of_the_mean_size": 3.7, "mean_absolute_difference_in_changes_between_members_as_percent_of_their_mean_size": 6.1}, "rev-vdW-DF2 against r²SCAN+rVV10": {"on_each_member's_sign": {"agree": 9, "disagree": 0}, "on_each_pair's_order": {"agree": 35, "disagree": 0, "too_close_to_tell": 1}, "mean_difference": -0.241, "mean_absolute_difference_as_percent_of_the_mean_size": 4.5, "mean_absolute_difference_in_changes_between_members_as_percent_of_their_mean_size": 6.8}, "RPBE against r²SCAN+rVV10": {"on_each_member's_sign": {"agree": 9, "disagree": 0}, "on_each_pair's_order": {"agree": 35, "disagree": 0, "too_close_to_tell": 1}, "mean_difference": -0.904, "mean_absolute_difference_as_percent_of_the_mean_size": 17.0, "mean_absolute_difference_in_changes_between_members_as_percent_of_their_mean_size": 9.8}}}]}